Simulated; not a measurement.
{"formula": "Na3ZnH5", "space_group": "I4/mcm", "property": "relaxed structure and formation energy", "method": {"name": "r²SCAN", "program": "dft", "known_error": "On compounds other than oxides and halides in our tests, it missed measured formation enthalpies by 0.06 eV per atom and volumes by 1.6% on average. Its competing phases and elements may have used any of our builds. Put on one zero, their energies agreed within 0.13 meV per atom in nine of ten, but about one magnetic run in fifty ended in another state."}, "notes": ["A learned potential took the relaxation's first steps, and DFT finished it. No distortion of lower symmetry was looked for, except any that an order of spins or orbitals brings, so the crystal may be unstable against one.", "The hull is built from a list of measured and predicted phases of these elements, in the same method. Most of those were relaxed by a learned potential and then loosely by DFT, which in a few left the potential's cell as it was.", "The formation energy leaves out zero-point energy, which matters with so much hydrogen.", "A label such as Na1 counts that element's sites, in the structure's order.", "The formation energy is relative to bcc Na, hcp Zn and H₂ molecules.", "Our list of phases has no other structure of this formula, so none was compared.", "The gap in r²SCAN is typically 20 to 30% too narrow, by our tests."], "structure": {"cell": {"a": 6.613, "c": 10.088}, "sites": [["Na", "4a", 0, 0, 0.25], ["Na", "8h", 0.1811, 0.6811, 0], ["Zn", "4b", 0, 0.5, 0.25], ["H", "4c", 0, 0, 0], ["H", "16l", 0.1375, 0.6375, 0.3473]], "relaxed_in": "r²SCAN", "before_relaxation": {"source": "a calculated one from the Alexandria database", "space_group": "I4/mcm", "cell": {"a": 6.611, "c": 10.146}, "sites": [["Na", "4a", 0, 0, 0.25], ["Na", "8h", 0.1809, 0.6809, 0], ["Zn", "4b", 0, 0.5, 0.25], ["H", "4c", 0, 0, 0], ["H", "16l", 0.1392, 0.6392, 0.3477]]}}, "values": {"formation_energy_eV_per_atom": -0.237, "energy_above_hull_meV_per_atom": 8, "cohesive_energy_eV_per_atom": 2.06, "band_gap_eV": 3.95, "gap_is_direct": false, "least_direct_gap_eV": 4.48, "density_g_per_cm3": 2.1, "volume_Å3_per_atom": 12.25, "magnetic_order": "none", "dimensions_of_bonding": 3, "is_polar": false, "nearest_neighbours_Å": {"Zn–H": 1.62, "Na–H": 2.29}, "neighbours": {"Na1": "10 H (2 at 2.52 and 8 at 2.75 Å)", "Na2": "8 H (2 at 2.29, 2 at 2.43 and 4 at 2.63 Å)", "Zn": "4 H at 1.62 Å [ZnH₄ tetrahedron, angles 105 to 112°]", "H1": "6 Na (4 at 2.43 and 2 at 2.52 Å)", "H2": "1 Zn at 1.62 Å and 5 Na (1 at 2.29, 2 at 2.63 and 2 at 2.75 Å)"}, "shortest_distances_of_other_pairs_Å": {"Na–Zn": 3.04, "Na–Na": 3.39}, "lowest_mixture_of_other_formulas": [{"formula": "Na2ZnH4", "space_group": "Pnma", "share_of_atoms": 0.778, "formation_energy_eV_per_atom": -0.232, "structure_is_by_analogy": true}, {"formula": "NaH", "space_group": "Fm-3m", "share_of_atoms": 0.222, "formation_energy_eV_per_atom": -0.288, "structure_is_from": "the Materials Project"}], "energy_above_that_mixture_meV_per_atom": 8}, "notes_on_the_results": {"notes": ["Through its 10 H, Na1 shares faces with 8 Na, edges with 4 Na and 4 Zn, and corners with 10 Na. Through its 8 H, Na2 shares faces with 9 Na, edges with 2 Zn, and corners with 6 Na and 2 Zn. Through its 4 H, Zn shares edges with 8 Na, and corners with 4 Na.", "The relaxed crystal is itself among the listed phases, one built by analogy with a form of K₃ZnH₅.", "No moments survive from a start with parallel spins.", "The band gap is indirect, from the zone-boundary point k = (0, 0, 1) to a point near k = (0.2, 0, 0). The least direct gap lies at a point near k = (0.35, 0, 0). Here k is in the reciprocal axes of the conventional cell."]}, "run_times": {"relaxation_and_ground_state": ["The learned potential PET-MAD, first guess at the structure, which DFT may not use (18 atoms): 11 s on 4 vCPUs (AMD EPYC).", "r²SCAN single point (18 atoms, 75 k-points, spin-polarised): 5 s on 4 vCPUs (AMD EPYC).", "r²SCAN relaxation (18 atoms, 75 k-points, 6 steps): 6 s on 4 vCPUs (AMD EPYC).", "r²SCAN relaxation (18 atoms, 200 k-points, 2 steps): 4 s on 16 vCPUs (AMD EPYC).", "r²SCAN single point with band energies (18 atoms, 75 k-points, bands at 50 k-points): 3 s on 16 vCPUs (AMD EPYC).", "r²SCAN single point with band energies, 2 runs (18 atoms, 75 k-points): 4 s (bands at 26 k-points) and 4 s (bands at 15 k-points) on 4 vCPUs (AMD EPYC).", "Together these used 3.9 vCPU-minutes."]}}